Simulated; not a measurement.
{"material": "amorphous SiO₂/largely crystalline HfO₂ with an oxide layer of 75% Po and 25% Dy", "family": "dipole layers between amorphous silica and largely crystalline hafnia", "design": {"dopant": "Dy", "codopant": "Po", "share": 75}, "added_cations_1e14_per_cm2": {"Dy": 1.81, "Po": 5.44}, "method": "Learned potentials made this structure. NEP89 quenched the two films, and PET-MAD relaxed them, and then, with every mass set to 25 u, melted the middle of the stack at 5000 K, held it at 3200 K for 4.5 ps, cooled it to 1400 K in 9 ps and then to 100 K, and relaxed it. r²SCAN in our DFT code at 500 eV (PAW, Γ point, dipole correction) then relaxed it for up to 12 steps, towards 0.12 eV/Å. Atoms tagged 0 stayed where the potentials put them, and those tagged 2 moved as one body. The undoped stacks' and crystalline oxides' values were calculated beforehand in our DFT code, with the same PAW files. A threshold shift is the vacuum step of a blank, which is the same stack with a layer of HfO₂, less this stack's. The learned potential is poor for open 4f shells, so it melted Y in place of Dy, and only the DFT relaxation tells the two apart. There Dy is trivalent, with its 4f electrons held in the core, so their levels are left out of the gap.", "check_against_measurements": "This method missed its check: for six elements, differences between mean shifts were 0.32 V off, where 0.25 was allowed and predicting no change gives 0.44. That supports a large change's direction, and not its size. The other quantities are unchecked. Measured with Dy alone, in other stacks: about −0.25 V from a 1 nm cap, of which an unknown share reached the interface (Van Elshocht et al., Journal of Vacuum Science and Technology B 27, 209, 2009). No measured shift was compared for Po.", "limits": "There is no silicon channel, gate metal or fixed charge, and the layer was put at the interface by hand. The potentials have no explicit long-range electrostatics. PET-MAD's energies favour large dipoles more than r²SCAN's do, so it probably exaggerates differences between layers. The slab's free faces can set its gap. The melt's height is fixed by an assumed volume for each oxide, which the added thickness mostly repeats.", "note": "This is one small glass. Its step scatters from glass to glass by 0.6 to 1.2 V, depending on the layer, so only the mean of many is a prediction. A state's shares are as our DFT code divides it among the atoms, and another division would give other shares.", "caution": "Some of these results are doubtful; see the notes after them.", "zero_of_the_shifts": "The blank only adds HfO₂ to HfO₂, which should shift nothing, yet its vacuum step lies 0.26 ± 0.05 V from that of the stack with no layer, for an unknown cause. So the zero of these shifts is unsure by about that much, and those from the blank were mostly more negative than the measured ones.", "threshold_shift_of_all_cells_V": {"mean": -0.756, "standard_error": 0.068, "cells": 127, "mean_from_the_stack_with_no_layer": -0.495}, "r2SCAN": {"vacuum_step_hafnia_less_silica_eV": -1.043, "slab_gap_eV": 3.062, "highest_filled_state_shares": {"O": 0.95, "Si": 0.0, "Hf": 0.05, "Po": 0.0, "Dy": 0.0}, "lowest_empty_state_shares": {"O": 0.48, "Si": 0.01, "Hf": 0.04, "Po": 0.47, "Dy": 0.0}, "threshold_shift_V": -0.482, "largest_force_left_eV_per_angstrom": 0.178, "dopants": {"Dy": {"effective_coordination_number": 6.29, "oxygen_bond_angstrom": 2.318, "share_of_its_oxygens_on_Si": 0.08, "share_of_its_oxygens_on_Hf": 0.92}, "Po": {"effective_coordination_number": 3.88, "oxygen_bond_angstrom": 2.1, "share_of_its_oxygens_on_Si": 0.25, "share_of_its_oxygens_on_Hf": 0.55}}, "Si_O_Si_bridges": 41, "oxygens_on_one_Si": 14, "O_O_bonds": 0}, "structure_from_the_learned_potentials": {"cell_angstrom": [10.5, 10.5, 29.0], "elements": "O Si Si O O O Si O O O O Si O Si Si O Si Si O O O Si Si O O O O O O O O O Si O O O Si Si O O O Si O O O O Si O Si O Si O O O O Si O O Si Si O O Si Si O O Si O Si O O O Hf O O Hf O O Hf O O O Hf Hf Hf O O Hf O O Hf O O Hf O O O Hf O O O O O O Hf Hf O O O O O O O O O O O Hf Hf O O O O O O Hf Hf O O Hf O O Hf Hf Hf O O O O Hf O Hf Hf Hf Po O O Dy Po O Po Dy O O O O Po O O O O O O O Po O Po", "tags": "11011110011110101111101110110111100101000000001100000110011111001001000012212211222112212211122211111112211121121222122111212212221122222111122111111111111111111111111", "positions_angstrom": [[1.159, 2.367, 9.517], [1.68, 8.018, 9.178], [0.545, 3.571, 8.625], [0.236, 1.504, 12.064], [10.478, 4.719, 9.588], [8.551, 1.9, 9.553], [5.472, 2.146, 11.457], [4.433, 6.752, 5.038], [5.133, 9.379, 5.534], [8.896, 8.311, 11.783], [4.869, 5.52, 9.285], [10.371, 4.604, 11.204], [6.624, 10.492, 15.908], [8.955, 9.348, 6.674], [3.876, 8.835, 11.142], [5.259, 4.156, 5.094], [9.544, 7.224, 10.741], [5.567, 0.929, 16.759], [8.869, 9.346, 16.562], [5.344, 1.447, 9.989], [9.057, 3.736, 11.472], [8.358, 6.497, 7.928], [3.378, 0.866, 12.722], [7.055, 2.306, 11.7], [4.944, 1.257, 12.711], [4.256, 7.725, 7.475], [8.6, 6.68, 9.542], [10.182, 6.097, 11.736], [6.817, 6.023, 7.852], [6.246, 2.36, 17.109], [8.844, 10.403, 13.612], [7.306, 7.091, 16.034], [5.756, 0.052, 9.286], [9.848, 2.943, 7.651], [9.446, 10.3, 7.888], [3.181, 5.291, 12.858], [4.066, 5.213, 5.472], [1.332, 2.286, 11.161], [5.896, 3.523, 7.504], [5.955, 1.586, 5.579], [10.474, 4.151, 5.361], [6.244, 3.152, 5.958], [1.408, 8.662, 7.712], [2.59, 8.597, 5.471], [10.284, 9.016, 5.749], [8.441, 7.936, 7.248], [7.957, 3.009, 10.568], [9.816, 10.28, 10.401], [6.064, 0.06, 6.192], [7.864, 3.404, 5.772], [1.165, 8.214, 6.178], [2.559, 4.74, 5.024], [1.379, 4.453, 7.527], [7.321, 10.152, 9.399], [2.755, 1.598, 11.416], [1.242, 4.994, 5.976], [0.971, 6.608, 6.007], [2.484, 6.606, 9.03], [10.18, 4.134, 15.489], [8.791, 0.315, 9.294], [5.018, 9.405, 10.148], [7.093, 4.112, 9.723], [9.262, 3.897, 6.436], [3.867, 6.323, 8.265], [2.558, 8.91, 10.182], [5.434, 0.229, 7.692], [4.122, 8.143, 5.877], [0.298, 7.841, 9.948], [6.134, 4.733, 8.565], [9.126, 5.378, 7.078], [7.634, 10.082, 6.035], [3.843, 5.244, 7.071], [7.252, 2.971, 18.733], [5.498, 7.817, 22.159], [5.496, 0.04, 21.966], [2.101, 1.627, 15.939], [8.997, 7.817, 22.158], [7.249, 5.331, 23.92], [8.351, 5.543, 16.962], [7.705, 9.216, 19.27], [9.0, 0.04, 21.966], [0.247, 2.89, 23.97], [8.997, 4.038, 23.547], [8.92, 0.276, 19.767], [5.122, 9.973, 19.938], [3.746, 5.331, 23.921], [8.995, 2.566, 22.158], [5.615, 5.683, 19.655], [3.746, 8.139, 23.972], [7.247, 2.889, 23.976], [6.845, 8.741, 17.227], [3.845, 0.913, 20.295], [1.219, 3.831, 11.641], [8.999, 9.287, 23.549], [0.248, 8.139, 23.972], [0.248, 0.082, 23.923], [10.335, 9.286, 19.692], [3.728, 7.634, 17.842], [4.048, 1.155, 16.306], [4.982, 8.404, 16.344], [5.905, 3.763, 19.858], [4.35, 7.53, 11.91], [7.351, 6.613, 20.339], [0.246, 5.332, 23.921], [1.998, 4.037, 23.547], [9.069, 7.632, 19.797], [3.763, 6.439, 20.344], [0.076, 5.525, 16.276], [7.247, 0.08, 23.923], [5.652, 7.772, 18.673], [2.489, 8.782, 16.401], [8.999, 5.291, 21.963], [9.618, 7.5, 14.487], [1.998, 0.04, 21.966], [5.498, 5.291, 21.964], [5.498, 2.566, 22.16], [1.769, 7.062, 18.175], [5.498, 4.038, 23.547], [7.247, 6.702, 22.447], [3.477, 9.03, 19.334], [1.472, 4.02, 19.079], [0.134, 1.488, 20.216], [1.998, 2.566, 22.158], [8.575, 4.098, 15.575], [3.748, 2.89, 23.973], [3.747, 1.451, 22.448], [2.02, 5.317, 14.338], [7.248, 8.139, 23.974], [1.996, 5.291, 21.964], [1.998, 9.287, 23.548], [0.213, 6.585, 20.371], [3.581, 6.264, 15.599], [0.246, 6.701, 22.446], [5.498, 9.288, 23.549], [0.246, 1.451, 22.448], [1.997, 7.818, 22.156], [3.747, 0.081, 23.924], [4.104, 5.584, 18.077], [1.62, 1.304, 17.919], [1.923, 5.781, 19.689], [5.443, 4.59, 14.244], [7.246, 1.452, 22.449], [3.747, 6.702, 22.446], [0.177, 2.712, 18.481], [5.166, 5.38, 12.335], [2.784, 3.719, 15.605], [9.014, 4.006, 18.44], [1.857, 10.472, 19.674], [10.374, 9.976, 12.328], [8.93, 1.395, 18.099], [3.535, 8.271, 14.731], [0.327, 7.838, 16.335], [2.556, 1.124, 14.042], [4.718, 3.554, 11.409], [1.67, 7.328, 14.379], [9.187, 7.124, 17.932], [7.787, 7.841, 13.882], [7.278, 6.201, 12.943], [7.287, 1.421, 20.256], [6.695, 5.004, 17.862], [0.405, 4.182, 14.07], [0.298, 2.847, 16.334], [0.532, 0.221, 15.539], [3.352, 9.766, 12.411], [4.687, 4.502, 16.168], [5.666, 0.019, 18.132], [9.036, 0.649, 15.657]]}, "structure_after_r2SCAN": {"cell_angstrom": [10.5, 10.5, 29.0], "elements": "O Si Si O O O Si O O O O Si O Si Si O Si Si O O O Si Si O O O O O O O O O Si O O O Si Si O O O Si O O O O Si O Si O Si O O O O Si O O Si Si O O Si Si O O Si O Si O O O Hf O O Hf O O Hf O O O Hf Hf Hf O O Hf O O Hf O O Hf O O O Hf O O O O O O Hf Hf O O O O O O O O O O O Hf Hf O O O O O O Hf Hf O O Hf O O Hf Hf Hf O O O O Hf O Hf Hf Hf Po O O Dy Po O Po Dy O O O O Po O O O O O O O Po O Po", "tags": "11011110011110101111101110110111100101000000001100000110011111001001000012212211222112212211122211111112211121121222122111212212221122222111122111111111111111111111111", "positions_angstrom": [[1.167, 2.363, 9.502], [1.686, 8.001, 9.158], [0.545, 3.571, 8.625], [0.29, 1.541, 12.092], [10.458, 4.699, 9.598], [8.571, 1.943, 9.569], [5.469, 2.187, 11.469], [4.433, 6.752, 5.038], [5.133, 9.379, 5.534], [8.816, 8.364, 11.657], [4.868, 5.524, 9.288], [10.371, 4.627, 11.225], [6.298, 10.786, 15.612], [8.955, 9.348, 6.674], [3.928, 8.855, 11.07], [5.259, 4.156, 5.094], [9.543, 7.261, 10.706], [5.308, 1.251, 16.498], [8.588, 9.684, 16.339], [5.353, 1.498, 9.99], [9.051, 3.768, 11.5], [8.358, 6.497, 7.928], [3.375, 0.87, 12.669], [7.052, 2.34, 11.716], [4.942, 1.257, 12.703], [4.256, 7.725, 7.475], [8.618, 6.664, 9.526], [10.193, 6.146, 11.706], [6.817, 6.023, 7.852], [6.053, 2.664, 16.813], [8.584, 10.643, 13.366], [7.018, 7.443, 15.691], [5.788, 0.113, 9.276], [9.848, 2.943, 7.651], [9.446, 10.3, 7.888], [3.049, 5.545, 12.771], [4.066, 5.213, 5.472], [1.345, 2.311, 11.138], [5.896, 3.523, 7.504], [5.955, 1.586, 5.579], [10.474, 4.151, 5.361], [6.244, 3.152, 5.958], [1.408, 8.662, 7.712], [2.59, 8.597, 5.471], [10.284, 9.016, 5.749], [8.441, 7.936, 7.248], [7.96, 3.04, 10.583], [9.86, 10.352, 10.404], [6.064, 0.06, 6.192], [7.864, 3.404, 5.772], [1.165, 8.214, 6.178], [2.559, 4.74, 5.024], [1.379, 4.453, 7.527], [7.347, 10.215, 9.408], [2.782, 1.657, 11.392], [1.242, 4.994, 5.976], [0.971, 6.608, 6.007], [2.465, 6.574, 9.009], [9.881, 4.41, 15.195], [8.824, 0.358, 9.293], [5.075, 9.448, 10.121], [7.08, 4.127, 9.738], [9.262, 3.897, 6.436], [3.867, 6.323, 8.265], [2.634, 8.87, 10.105], [5.434, 0.229, 7.692], [4.122, 8.143, 5.877], [0.311, 7.891, 9.95], [6.134, 4.733, 8.565], [9.126, 5.378, 7.078], [7.634, 10.082, 6.035], [3.843, 5.244, 7.071], [6.982, 3.278, 18.471], [5.198, 8.212, 21.886], [5.196, 0.435, 21.693], [1.804, 1.887, 15.695], [8.697, 8.211, 21.885], [6.949, 5.725, 23.648], [7.998, 5.839, 16.622], [7.426, 9.534, 18.993], [8.7, 0.435, 21.693], [-0.053, 3.285, 23.698], [8.697, 4.432, 23.274], [8.63, 0.591, 19.505], [4.824, 10.415, 19.688], [3.446, 5.726, 23.648], [8.695, 2.961, 21.885], [5.318, 6.052, 19.428], [3.446, 8.534, 23.7], [6.947, 3.284, 23.703], [6.557, 9.051, 16.962], [3.536, 1.318, 20.006], [1.251, 3.863, 11.602], [8.699, 9.682, 23.276], [-0.052, 8.534, 23.699], [-0.052, 0.476, 23.65], [10.048, 9.616, 19.41], [3.423, 7.933, 17.631], [3.783, 1.616, 16.191], [4.67, 8.729, 16.119], [5.636, 4.124, 19.552], [4.486, 7.621, 11.904], [7.07, 6.954, 20.07], [-0.054, 5.726, 23.648], [1.698, 4.432, 23.274], [8.783, 7.943, 19.503], [3.466, 6.853, 20.077], [-0.213, 5.807, 15.966], [6.947, 0.474, 23.65], [5.392, 8.003, 18.368], [2.181, 9.082, 16.179], [8.699, 5.685, 21.69], [9.369, 7.927, 14.267], [1.698, 0.434, 21.693], [5.198, 5.686, 21.692], [5.198, 2.961, 21.887], [1.467, 7.373, 17.951], [5.198, 4.432, 23.275], [6.947, 7.097, 22.174], [3.232, 9.414, 19.053], [1.163, 4.337, 18.806], [-0.164, 1.832, 19.934], [1.698, 2.96, 21.885], [8.277, 4.398, 15.25], [3.447, 3.285, 23.7], [3.447, 1.845, 22.176], [1.763, 5.573, 14.153], [6.948, 8.534, 23.702], [1.696, 5.686, 21.691], [1.698, 9.682, 23.275], [-0.072, 6.928, 20.098], [3.261, 6.498, 15.503], [-0.054, 7.096, 22.173], [5.198, 9.682, 23.276], [-0.054, 1.846, 22.175], [1.697, 8.212, 21.883], [3.447, 0.476, 23.651], [3.752, 5.854, 17.926], [1.302, 1.589, 17.636], [1.638, 6.083, 19.463], [5.28, 4.893, 14.352], [6.946, 1.846, 22.176], [3.447, 7.097, 22.174], [-0.128, 3.031, 18.196], [5.069, 5.465, 12.36], [2.428, 3.926, 15.343], [8.694, 4.344, 18.134], [1.551, 10.787, 19.422], [10.232, 10.073, 12.363], [8.641, 1.711, 17.839], [3.24, 8.482, 14.561], [0.046, 8.118, 16.122], [2.529, 0.968, 14.0], [4.706, 3.583, 11.507], [1.385, 7.582, 14.165], [8.84, 7.395, 17.641], [7.539, 8.04, 13.581], [7.195, 6.261, 12.857], [6.971, 1.748, 19.972], [6.313, 5.315, 17.467], [0.139, 4.439, 13.794], [-0.045, 3.114, 16.058], [0.217, 0.532, 15.186], [3.34, 9.793, 12.289], [4.329, 4.662, 16.16], [5.42, 0.341, 17.864], [8.734, 0.931, 15.381]]}, "notes_on_the_results": {"known_limit": "Where our DFT code holds a lanthanide's 4f shell in the core, it uses pslibrary's PAW files with an added f projector. That projector was set by agreement with VASP, so a repeat in VASP isn't wholly independent. "}, "run_times": ["melt and quench of 2 cells with the learned potential PET-MAD, 64 runs (167 atoms): 2,096 to 4,806 s each on 4 vCPUs (AMD EPYC, Intel Xeon).", "r²SCAN relaxation in our DFT code, 128 runs (167 atoms): 538 to 2,374 s each on 16 vCPUs (AMD EPYC, Intel Xeon).", "HSE06 single point in our DFT code, 4 runs (167 atoms): 766 to 1,958 s each on 16 vCPUs (AMD EPYC, Intel Xeon)."]}